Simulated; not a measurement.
{"material": "Nb₂Se₃ on GaN(0001)", "family": "contacts to nitride semiconductors", "design": {"semiconductor": "GaN", "face": "(0001)", "contact": "Nb2Se3"}, "name": "Nb₂Se₃ on GaN(0001)", "semiconductor": "GaN", "semiconductor_face": "(0001)", "contact": "Nb2Se3", "contact_structure": "relaxed from COD 2107255", "contact_space_group": "P2_1/m", "spin": "none, so any magnetic order is left out", "terminating_element": null, "segregated_element": null, "method": "Periodic cells of alternating semiconductor and contact, each with two interfaces and its own orientation of the contact, which takes the strain. The learned potential PET-MAD chose each cell's endings and arrangement. Our DFT code then relaxed all but the semiconductor's middle in r²SCAN (PAW, 480 eV). A barrier joins r²SCAN's Fermi level to the bulk's HSE06 band edges through the electrostatic potential in that middle, with spin–orbit coupling in the valence edge. It is the named face's, and the interface energy is the mean of that face's and the opposite one's. The interface energy is against the bulk semiconductor and the strained contact, whose strain energy is the learned potential's, at the chemical potentials given, and against the pure element for any added atoms. A relaxation has settled once its forces are under 0.12 eV/Å and the next step promises under 0.03 eV, or once they are under 0.35 eV/Å and two steps have gained under 0.03 eV.", "check_against_measurements": {"summary": "This method failed its comparison with measurements on such contacts. Against published electron barriers of 13 contacts on GaN and AlN, it was 1.16 eV off (root mean square), though studies of n-type and p-type layers differ by more than that among themselves. Within one study, the difference between two contacts was 1.00 eV off, which is worse than the 0.42 eV of predicting none. AlGaN₂, BN, most compounds and interface energies are unchecked. That comparison came before the search was made to favour stoichiometric faces, and a rerun of most of its cases was still worse than predicting none. The calculated gaps of GaN and AlN are 3.15 and 5.61 eV, against a measured 3.43 (Liu et al., MRS Proceedings) and 6.02 (Physical Review B 82, 075208, 2010). So these values are this method's, and aren't known to be a real contact's.", "properties": {}}, "notes": ["with one cell, the barrier is that of the arrangement found, and another search could give a different one", "on this polar face the barrier is rough, as the potential's slope in the semiconductor's middle is followed in a straight line to the face", "every interface is clean and at 0 K; the search lets the outer 3 to 4 Å of each crystal mix, which for a reactive metal can take up most or all of the contact, as that may be only 11 Å thick", "the search is short and can miss the lowest arrangement, and the barriers have no image lowering or band bending", "the k-mesh is shifted to leave out the zone's centre, so states at a band's very edge aren't sampled; a negative barrier means that the Fermi level lies in the band, and its size is rough", "VASP supplied the band edges' small steps from the k-mesh to the true extrema, and the spin–orbit shift", "the search could add or remove outer atoms, so the element that meets the contact needn't be the one that usually ends this face"], "caution": "Some of these results are doubtful; see the notes after them.", "electron_barrier_eV": -0.05, "hole_barrier_eV": 3.2, "hse06_band_gap_eV": 3.15, "interface_energy_J_per_m2": 1.48, "values_are": "means over the cells", "cells_without_a_result": 0, "barrier_standard_error_eV": 0.27, "barrier_standard_error_is": "from the 0.27 eV by which such a contact's cells usually scatter", "chemical_potentials_against_the_elements_eV": {"Ga": -0.65, "N": -0.65, "Nb": -1.25, "Se": -0.83}, "cells": [{"contact_face": "(001)", "contact_strains_percent": [6.1, -3.4], "area_angstrom2": 70.4, "formula": "Ga68N72Nb23Se30", "electron_barrier_eV": -0.05, "hole_barrier_eV": 3.2, "interface_energy_J_per_m2": 1.48, "rough_electron_barrier_at_the_opposite_face_eV": 1.93, "k_mesh": [4, 2, 1], "largest_force_eV_per_angstrom": 0.152, "relaxation_settled": true, "thickest_mixed_layer_angstrom": 0.5, "contact_atoms": 53, "contact_atoms_over_3.6_angstrom_from_the_semiconductors": 36, "structure_from_the_learned_potential": {"lattice_angstrom": [[6.377, 0.0, 0.0], [0.0, 11.045, 0.0], [0.53, -0.06, 39.037]], "species": ["Nb", "Nb", "Nb", "Se", "Se", "Se", "Se", "Se", "Se", "Nb", "N", "N", "N", "N", "N", "N", "N", "N", "Ga", "Ga", "Nb", "Ga", "Ga", "Ga", "Ga", "Ga", "N", "N", "N", "N", "N", "N", "N", "N", "Ga", "Ga", "Ga", "Ga", "Ga", "Ga", "Ga", "Ga", "N", "N", "N", "N", "N", "N", "N", "N", "Ga", "Ga", "Ga", "Ga", "Ga", "Ga", "Ga", "Ga", "N", "N", "N", "N", "N", "N", "N", "N", "Ga", "Ga", "Ga", "Ga", "Ga", "Ga", "Ga", "Ga", "N", "N", "N", "N", "N", "N", "N", "N", "Ga", "Ga", "Ga", "Ga", "Ga", "Ga", "Ga", "Ga", "N", "N", "N", "N", "N", "N", "N", "N", "Ga", "Ga", "Ga", "Ga", "Ga", "Ga", "Ga", "Ga", "N", "N", "N", "N", "N", "N", "N", "N", "Ga", "Ga", "Ga", "Ga", "Ga", "Ga", "Ga", "Ga", "Ga", "Ga", "N", "N", "N", "Ga", "N", "Ga", "N", "N", "N", "N", "Ga", "Ga", "Ga", "Ga", "Ga", "N", "Ga", "Ga", "Ga", "N", "N", "N", "N", "N", "N", "N", "Ga", "Nb", "Nb", "Nb", "Se", "Se", "Se", "Se", "Se", "Se", "Nb", "Nb", "Nb", "Nb", "Nb", "Nb", "Se", "Se", "Se", "Se", "Se", "Se", "Nb", "Nb", "Nb", "Se", "Se", "Se", "Se", "Se", "Se", "Nb", "Nb", "Nb", "Se", "Se", "Se", "Se", "Se", "Se", "Nb", "Nb", "Nb"], "cartesian_positions_angstrom": [[1.71, 8.087, -15.25], [1.541, 1.037, -15.22], [1.716, 5.02, -15.259], [4.02, 1.041, -13.928], [4.146, 8.319, -13.918], [4.151, 4.741, -13.946], [1.04, 10.142, -13.598], [0.946, 6.578, -13.393], [0.994, 2.97, -13.641], [4.828, 6.469, -11.828], [4.808, 8.124, -10.75], [3.308, 5.628, -10.778], [6.24, 5.581, -10.743], [3.186, 11.014, -10.662], [6.378, 11.015, -10.594], [4.78, 2.754, -10.594], [1.604, 8.274, -10.614], [1.623, 2.81, -10.577], [1.619, 4.663, -10.217], [4.74, 10.125, -10.182], [0.019, 1.826, -10.192], [1.643, 10.102, -10.138], [3.194, 1.762, -10.142], [3.087, 7.451, -9.925], [4.746, 4.494, -9.936], [0.121, 7.47, -9.907], [1.6, 4.658, -8.202], [4.786, 10.086, -8.145], [3.194, 1.845, -8.112], [0.0, 1.842, -8.105], [1.596, 10.118, -8.091], [4.775, 4.605, -8.044], [3.202, 7.365, -8.026], [6.374, 7.358, -8.018], [3.191, 11.039, -7.514], [1.619, 2.783, -7.523], [6.378, 11.009, -7.501], [1.6, 8.324, -7.419], [4.765, 2.731, -7.45], [0.016, 5.514, -7.445], [3.172, 5.527, -7.435], [4.787, 8.308, -7.42], [-0.002, 0.001, -5.524], [3.194, 11.044, -5.524], [1.595, 2.773, -5.544], [6.383, 5.516, -5.503], [4.784, 2.76, -5.504], [3.183, 5.518, -5.497], [1.596, 8.283, -5.48], [4.785, 8.286, -5.482], [4.783, 10.138, -4.871], [1.598, 10.138, -4.877], [6.385, 1.839, -4.888], [4.784, 4.596, -4.869], [3.184, 1.836, -4.885], [1.594, 4.592, -4.863], [6.379, 7.363, -4.862], [3.19, 7.365, -4.86], [4.783, 10.125, -2.917], [1.594, 10.125, -2.917], [6.377, 1.841, -2.917], [4.783, 4.602, -2.917], [3.188, 1.841, -2.917], [1.594, 4.602, -2.917], [6.377, 7.363, -2.917], [3.188, 7.363, -2.917], [0.0, 0.0, -2.277], [3.188, 11.045, -2.277], [1.594, 2.761, -2.277], [6.377, 5.522, -2.277], [4.783, 2.761, -2.277], [3.188, 5.522, -2.277], [1.594, 8.284, -2.277], [4.783, 8.284, -2.277], [0.0, 0.0, -0.32], [3.188, 11.045, -0.32], [1.594, 2.761, -0.32], [6.377, 5.522, -0.32], [4.783, 2.761, -0.32], [3.188, 5.522, -0.32], [1.594, 8.284, -0.32], [4.783, 8.284, -0.32], [4.783, 10.125, 0.32], [1.594, 10.125, 0.32], [6.377, 1.841, 0.32], [4.783, 4.602, 0.32], [3.188, 1.841, 0.32], [1.594, 4.602, 0.32], [6.377, 7.363, 0.32], [3.188, 7.363, 0.32], [4.783, 10.125, 2.277], [1.594, 10.125, 2.277], [6.377, 1.841, 2.277], [4.783, 4.602, 2.277], [3.188, 1.841, 2.277], [1.594, 4.602, 2.277], [6.377, 7.363, 2.277], [3.188, 7.363, 2.277], [0.0, 0.0, 2.917], [3.188, 11.045, 2.917], [1.594, 2.761, 2.917], [6.377, 5.522, 2.917], [4.783, 2.761, 2.917], [3.188, 5.522, 2.917], [1.594, 8.284, 2.917], [4.783, 8.284, 2.917], [0.003, 0.001, 4.888], [3.188, 11.046, 4.898], [1.596, 2.764, 4.888], [6.368, 5.514, 4.888], [4.781, 2.761, 4.896], [3.181, 5.519, 4.894], [1.598, 8.282, 4.882], [4.781, 8.28, 4.899], [4.789, 10.128, 5.492], [1.591, 10.118, 5.486], [6.383, 1.844, 5.488], [4.773, 4.605, 5.504], [3.186, 1.845, 5.495], [1.586, 4.601, 5.503], [6.386, 7.354, 5.475], [3.182, 7.356, 5.498], [1.58, 8.283, 8.083], [6.403, 0.035, 8.085], [0.03, 7.347, 7.442], [6.397, 1.853, 7.466], [1.584, 10.112, 7.474], [3.142, 5.505, 8.108], [1.564, 4.597, 7.491], [4.803, 2.758, 8.043], [3.175, 7.354, 7.495], [4.802, 10.133, 7.487], [4.76, 4.61, 7.498], [3.193, 1.839, 7.491], [4.815, 8.254, 8.001], [3.175, 11.028, 8.031], [-0.017, 5.534, 8.093], [1.601, 2.773, 8.1], [3.284, 7.374, 10.542], [4.868, 8.248, 9.933], [4.711, 4.614, 10.607], [4.839, 10.09, 10.375], [3.247, 1.775, 10.588], [-0.107, 5.604, 10.075], [1.664, 2.699, 10.083], [3.184, 10.983, 10.046], [4.805, 2.766, 10.063], [3.088, 5.515, 10.122], [1.616, 8.305, 10.165], [0.036, 0.082, 10.092], [1.576, 10.172, 10.775], [0.083, 2.11, 11.092], [0.182, 7.31, 11.18], [1.359, 4.784, 11.31], [4.387, 4.65, 13.024], [4.398, 8.234, 12.814], [4.352, 0.978, 12.815], [1.282, 2.91, 13.281], [1.393, 6.439, 13.342], [1.34, 10.162, 13.257], [-0.196, 1.013, 14.668], [-0.191, 4.661, 14.808], [-0.18, 8.265, 14.701], [3.843, 10.16, 14.554], [3.891, 6.549, 14.727], [3.881, 2.736, 14.689], [2.395, 0.934, 16.115], [2.354, 4.639, 16.104], [2.399, 8.351, 16.151], [5.628, 10.173, 16.373], [5.693, 2.783, 16.498], [5.708, 6.506, 16.538], [3.373, 10.17, 18.086], [3.374, 3.092, 17.947], [3.372, 6.186, 17.956], [4.627, 1.043, 19.172], [4.839, 4.632, 19.331], [4.64, 8.259, 19.168], [1.074, 10.176, 19.086], [1.275, 2.693, 19.242], [1.295, 6.578, 19.32], [2.541, 0.665, 20.507], [2.532, 4.593, 20.344], [2.548, 8.652, 20.482], [0.272, 0.926, 21.971], [0.358, 4.561, 22.094], [0.337, 8.446, 22.112], [3.572, 10.148, 22.348], [3.498, 2.818, 22.262], [3.647, 6.501, 22.161], [-0.325, 10.386, 23.863], [-0.344, 2.582, 23.781], [-0.242, 6.494, 23.717]]}, "structure_relaxed_in_r2scan": {"lattice_angstrom": [[6.377, 0.0, 0.0], [0.0, 11.045, 0.0], [0.973, -0.193, 39.048]], "species": ["Nb", "Nb", "Nb", "Se", "Se", "Se", "Se", "Se", "Se", "Nb", "N", "N", "N", "N", "N", "N", "N", "N", "Ga", "Ga", "Nb", "Ga", "Ga", "Ga", "Ga", "Ga", "N", "N", "N", "N", "N", "N", "N", "N", "Ga", "Ga", "Ga", "Ga", "Ga", "Ga", "Ga", "Ga", "N", "N", "N", "N", "N", "N", "N", "N", "Ga", "Ga", "Ga", "Ga", "Ga", "Ga", "Ga", "Ga", "N", "N", "N", "N", "N", "N", "N", "N", "Ga", "Ga", "Ga", "Ga", "Ga", "Ga", "Ga", "Ga", "N", "N", "N", "N", "N", "N", "N", "N", "Ga", "Ga", "Ga", "Ga", "Ga", "Ga", "Ga", "Ga", "N", "N", "N", "N", "N", "N", "N", "N", "Ga", "Ga", "Ga", "Ga", "Ga", "Ga", "Ga", "Ga", "N", "N", "N", "N", "N", "N", "N", "N", "Ga", "Ga", "Ga", "Ga", "Ga", "Ga", "Ga", "Ga", "Ga", "Ga", "N", "N", "N", "Ga", "N", "Ga", "N", "N", "N", "N", "Ga", "Ga", "Ga", "Ga", "Ga", "N", "Ga", "Ga", "Ga", "N", "N", "N", "N", "N", "N", "N", "Ga", "Nb", "Nb", "Nb", "Se", "Se", "Se", "Se", "Se", "Se", "Nb", "Nb", "Nb", "Nb", "Nb", "Nb", "Se", "Se", "Se", "Se", "Se", "Se", "Nb", "Nb", "Nb", "Se", "Se", "Se", "Se", "Se", "Se", "Nb", "Nb", "Nb", "Se", "Se", "Se", "Se", "Se", "Se", "Nb", "Nb", "Nb"], "cartesian_positions_angstrom": [[1.653, 7.954, -15.286], [1.415, 1.071, -15.167], [1.656, 4.948, -15.264], [3.895, 0.966, -13.862], [4.059, 8.237, -13.884], [4.045, 4.696, -13.883], [0.942, 10.067, -13.68], [0.878, 6.49, -13.407], [0.833, 2.948, -13.588], [4.811, 6.473, -11.855], [4.799, 8.135, -10.742], [3.306, 5.63, -10.762], [6.245, 5.583, -10.722], [3.185, 11.02, -10.659], [6.375, 11.012, -10.571], [4.774, 2.756, -10.562], [1.595, 8.273, -10.623], [1.625, 2.81, -10.547], [1.614, 4.675, -10.227], [4.737, 10.11, -10.193], [0.015, 1.83, -10.214], [1.639, 10.099, -10.153], [3.192, 1.765, -10.133], [3.089, 7.453, -9.932], [4.757, 4.515, -9.938], [0.105, 7.461, -9.916], [1.598, 4.654, -8.193], [4.786, 10.086, -8.139], [3.193, 1.84, -8.1], [-0.001, 1.842, -8.115], [1.593, 10.117, -8.086], [4.775, 4.606, -8.035], [3.201, 7.362, -8.02], [6.368, 7.36, -8.013], [3.19, 11.033, -7.52], [1.614, 2.781, -7.532], [6.376, 11.014, -7.509], [1.598, 8.32, -7.428], [4.767, 2.731, -7.457], [0.016, 5.516, -7.449], [3.169, 5.524, -7.439], [4.783, 8.307, -7.422], [-0.004, 0.004, -5.52], [3.192, 11.047, -5.52], [1.592, 2.773, -5.541], [6.381, 5.517, -5.497], [4.786, 2.761, -5.5], [3.183, 5.52, -5.491], [1.594, 8.284, -5.478], [4.784, 8.287, -5.474], [4.781, 10.14, -4.879], [1.597, 10.138, -4.888], [6.384, 1.84, -4.892], [4.783, 4.597, -4.876], [3.182, 1.838, -4.896], [1.593, 4.593, -4.871], [6.378, 7.363, -4.87], [3.188, 7.366, -4.868], [4.783, 10.125, -2.917], [1.594, 10.125, -2.917], [6.377, 1.841, -2.917], [4.783, 4.602, -2.917], [3.188, 1.841, -2.917], [1.594, 4.602, -2.917], [6.377, 7.363, -2.917], [3.188, 7.363, -2.917], [0.0, 0.0, -2.277], [3.188, 11.045, -2.277], [1.594, 2.761, -2.277], [6.377, 5.522, -2.277], [4.783, 2.761, -2.277], [3.188, 5.522, -2.277], [1.594, 8.284, -2.277], [4.783, 8.284, -2.277], [0.0, 0.0, -0.32], [3.188, 11.045, -0.32], [1.594, 2.761, -0.32], [6.377, 5.522, -0.32], [4.783, 2.761, -0.32], [3.188, 5.522, -0.32], [1.594, 8.284, -0.32], [4.783, 8.284, -0.32], [4.783, 10.125, 0.32], [1.594, 10.125, 0.32], [6.377, 1.841, 0.32], [4.783, 4.602, 0.32], [3.188, 1.841, 0.32], [1.594, 4.602, 0.32], [6.377, 7.363, 0.32], [3.188, 7.363, 0.32], [4.783, 10.125, 2.277], [1.594, 10.125, 2.277], [6.377, 1.841, 2.277], [4.783, 4.602, 2.277], [3.188, 1.841, 2.277], [1.594, 4.602, 2.277], [6.377, 7.363, 2.277], [3.188, 7.363, 2.277], [0.0, 0.0, 2.917], [3.188, 11.045, 2.917], [1.594, 2.761, 2.917], [6.377, 5.522, 2.917], [4.783, 2.761, 2.917], [3.188, 5.522, 2.917], [1.594, 8.284, 2.917], [4.783, 8.284, 2.917], [0.008, 0.005, 4.874], [3.19, 11.046, 4.879], [1.594, 2.77, 4.878], [6.362, 5.518, 4.884], [4.777, 2.765, 4.878], [3.187, 5.526, 4.89], [1.605, 8.28, 4.878], [4.787, 8.284, 4.888], [4.794, 10.133, 5.497], [1.595, 10.118, 5.496], [6.374, 1.848, 5.495], [4.77, 4.595, 5.529], [3.186, 1.844, 5.5], [1.586, 4.612, 5.502], [6.388, 7.361, 5.493], [3.194, 7.364, 5.523], [1.597, 8.283, 8.122], [6.417, 0.036, 8.097], [0.033, 7.359, 7.451], [6.377, 1.856, 7.448], [1.595, 10.103, 7.458], [3.144, 5.511, 8.13], [1.564, 4.623, 7.464], [4.776, 2.707, 8.134], [3.205, 7.366, 7.509], [4.813, 10.144, 7.455], [4.751, 4.579, 7.516], [3.172, 1.836, 7.461], [4.84, 8.296, 8.069], [3.185, 11.029, 8.047], [-0.03, 5.536, 8.093], [1.585, 2.785, 8.065], [3.363, 7.4, 10.56], [4.938, 8.346, 10.005], [4.687, 4.523, 10.545], [4.868, 10.218, 10.46], [3.101, 1.754, 10.73], [-0.139, 5.644, 10.058], [1.574, 2.908, 9.993], [3.196, 10.989, 9.997], [4.728, 2.66, 10.111], [3.1, 5.542, 10.123], [1.665, 8.296, 10.156], [0.086, 0.113, 10.046], [1.6, 10.218, 10.777], [0.241, 2.178, 11.176], [0.239, 7.34, 11.219], [1.295, 4.81, 11.211], [4.66, 4.444, 12.957], [4.572, 8.004, 12.891], [4.719, 0.66, 12.825], [1.661, 2.586, 13.32], [1.631, 6.303, 13.301], [1.559, 9.948, 13.242], [0.146, 0.78, 14.687], [0.165, 4.39, 14.708], [0.106, 8.035, 14.711], [4.131, 9.893, 14.624], [4.19, 6.263, 14.728], [4.219, 2.536, 14.647], [2.756, 0.732, 16.111], [2.684, 4.39, 16.092], [2.718, 8.088, 16.146], [5.951, 9.947, 16.403], [6.008, 2.587, 16.471], [6.028, 6.211, 16.498], [3.741, 9.925, 18.094], [3.719, 2.879, 17.945], [3.716, 5.882, 17.964], [4.976, 0.808, 19.198], [5.169, 4.375, 19.367], [4.991, 8.004, 19.168], [1.449, 9.939, 19.104], [1.612, 2.442, 19.252], [1.649, 6.321, 19.348], [2.891, 0.393, 20.518], [2.88, 4.329, 20.359], [2.919, 8.441, 20.503], [0.588, 0.713, 22.021], [0.707, 4.351, 22.124], [0.667, 8.222, 22.145], [3.904, 9.927, 22.377], [3.838, 2.586, 22.312], [3.992, 6.276, 22.139], [-0.061, 10.182, 23.898], [-0.052, 2.387, 23.816], [0.102, 6.262, 23.743]]}}], "notes_on_the_results": {"known_limit": "This design's search didn't favour stoichiometric faces.", "notes": ["the chemical potentials given are in the middle of the range that the two crystals allow; the search could add or remove atoms at those, as if from a reservoir, and the interface energy includes what that gained; had the two crystals been their only source, with pure elements left over, the same cells would give about 2.2 J/m², or less if those elements reacted in turn", "at electron barriers under 0.29 eV the Fermi level is inside r²SCAN's own conduction band, whose electrons may hold the barrier up"]}, "run_times": ["structure search with the learned potential PET-MAD (193 atoms): 995 s on 16 vCPUs (AMD EPYC).", "r²SCAN relaxation in our DFT code (193 atoms): 967 s on 16 vCPUs (AMD EPYC).", "r²SCAN single point in our DFT code (193 atoms): 536 s on 16 vCPUs (AMD EPYC)."]}